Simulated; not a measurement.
{"formula": "C10H16Cl4Se", "space_group": "C2/c", "property": "Bader charges", "method": {"name": "r²SCAN+rVV10, with Bader's analysis of the density", "program": "our DFT code", "known_error": "In our tests on over 100 crystals, our DFT code's and VASP's mean charges of an element differed by 0.01 e in the median, and by about 0.3 e at most, in perchlorates, where our DFT code's match a calculation with all the electrons."}, "notes": ["Sites are numbered by element in the order of the structure's list, and are given only where an element's atoms differ by 0.05 e or more.", "A Bader charge is not an oxidation state: in a salt it's usually smaller, and in an alloy it also counts how the atoms share the space.", "Our own script averages the atoms' charges, and gives any maximum of the density on a bond between two like atoms of a non-metal or metalloid to those atoms.", "The remaining notes are on the crystal's structure and ground state.", "In a crystal of molecules, the gap in r²SCAN+rVV10 was typically 35 to 45% narrower than by G₀W₀ in our tests."], "values": {"mean_charges_e": {"C": 0.0, "H": 0.05, "Se": 0.81, "Cl": -0.4}, "charges_of_unlike_sites_e": {"C1": 0.01, "C2": -0.16, "C3": 0.01, "C4": 0.11, "C5": 0.02, "H1": 0.04, "H2": 0.03, "H3": 0.02, "H4": 0.09, "H5": 0.03, "H6": 0.11, "H7": 0.04, "H8": 0.04, "Cl1": -0.51, "Cl2": -0.3}, "mean_basin_volumes_Å3": {"C": 8.1, "H": 6.1, "Se": 18.3, "Cl": 30.8}}, "structure": {"cell": {"a": 20.424, "b": 5.931, "c": 14.697, "beta": 133.8}, "sites": [["C", "8f", 0.0558, 0.0413, 0.2063], ["C", "8f", 0.0918, 0.2547, 0.2886], ["C", "8f", 0.1048, 0.0374, 0.1606], ["C", "8f", 0.1502, 0.3748, 0.274], ["C", "8f", 0.1895, 0.1816, 0.2566], ["H", "8f", 0.0177, 0.0386, 0.3723], ["H", "8f", 0.0622, 0.1167, 0.0679], ["H", "8f", 0.0753, 0.1036, 0.7665], ["H", "8f", 0.1091, 0.4827, 0.1906], ["H", "8f", 0.1202, 0.1333, 0.6526], ["H", "8f", 0.1318, 0.2158, 0.3873], ["H", "8f", 0.2203, 0.2399, 0.2231], ["H", "8f", 0.2404, 0.0919, 0.3458], ["Se", "4e", 0, 0.4676, 0.25], ["Cl", "8f", 0.0745, 0.4827, 0.4661], ["Cl", "8f", 0.233, 0.4421, 0.905]], "relaxed_in": "r²SCAN+rVV10", "starting_structure": "a measured one from the Crystallography Open Database"}, "ground_state": {"method": "r²SCAN+rVV10", "program": "our DFT code", "energy_above_hull_meV_per_atom": 85, "magnetic_order": "none"}, "run_times": {"this_property": ["Our DFT code, r²SCAN+rVV10 single point with Bader charges (62 atoms, 81 k-points): 45 s on 16 vCPUs (Intel Xeon)."]}}